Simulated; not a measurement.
{"formula": "PbHSe", "space_group": "P2_1/c", "property": "effective masses", "method": {"name": "r²SCAN+rVV10 without spin–orbit coupling or phonons, as the bare bands' conductivity masses, averaged over each edge's carriers at 300 K", "program": "The DFT code and BoltzTraP2 26.3.1", "known_error": "Without spin–orbit coupling, masses in compounds of Tl, Pb, Bi, Po or At can be far off, and in our tests on two lead chalcogenides were about four times the measured ones or more."}, "notes": ["The layers lie in the bc plane.", "A carrier's mass is the harmonic mean over directions.", "The distance to the next band is the least at one k-point, among the states within 0.1 eV of the edge.", "Spin–orbit coupling on its heavy atoms can change the masses markedly.", "Values are capped at 50 mₑ. A heavier mass is only rough, and the interpolation's noise can make it far too light.", "Coordinates of k are in the reciprocal axes of the conventional cell.", "The remaining notes are on the crystal's structure and ground state.", "Without spin–orbit coupling, the gap in r²SCAN+rVV10 of a compound of Pb, Bi or Po can be far wider than the real one, as it is in PbTe and Bi₂Te₃.", "With spin–orbit coupling a gap in r²SCAN+rVV10 is usually too narrow, so it needn't be nearer the real one than the gap without."], "structure": {"cell": {"a": 8.574, "b": 4.354, "c": 8.711, "beta": 90.17}, "sites": [["Pb", "4e", 0.1662, 0.2488, 0.3748], ["H", "4e", 0.4685, 0.5422, 0.5211], ["Se", "4e", 0.1598, 0.7495, 0.1251]], "relaxed_in": "r²SCAN+rVV10", "starting_structure": "a calculated one from the Alexandria database"}, "values": {"electron_mass_mₑ": 0.23, "electron_masses_by_direction_mₑ": {"along b": 0.15, "along c": 0.17, "along a": 3.9}, "electron_mass_within_layers_mₑ": 0.16, "electron_density_of_states_mass_mₑ": 0.77, "effective_density_of_conduction_states_at_300_K_per_cm3": 1.7e+19, "conduction_bottom_at": "near k = (0.36, 0, 0.15)", "distance_to_the_next_conduction_band_eV": 0.32, "hole_mass_mₑ": 0.24, "hole_masses_by_direction_mₑ": {"along b": 0.16, "along c": 0.16, "along a": "over 50"}, "hole_mass_within_layers_mₑ": 0.16, "hole_density_of_states_mass_mₑ": 1.9, "effective_density_of_valence_states_at_300_K_per_cm3": 6.5e+19, "valence_top_at": "near k = (0.36, 0, 0.15)", "distance_to_the_next_valence_band_eV": 0.27}, "ground_state": {"method": "r²SCAN+rVV10", "program": "dft", "energy_above_hull_meV_per_atom": 85, "magnetic_order": "none"}, "notes_on_the_results": {"notes": ["Holes, whose edge lies at a point near k = (0.36, 0, 0.15): 0.16 mₑ along b, 0.16 along c and over 150 along a, with a harmonic mean of 0.24. Within the layers the harmonic mean is 0.16. Their density-of-states mass, with all bands and valleys, is 1.89 mₑ. At the edge's own wavevector, the next band lies 0.57 eV lower. Among the states within 0.1 eV of the edge, that vertical distance falls to about 0.27 eV."]}, "run_times": {"this_property": ["r²SCAN+rVV10 single point with band energies, 6 runs (12 atoms, 36 k-points): from 9 s (bands at 52 k-points) to 38 s (bands at 320 k-points) on 16 vCPUs (Intel Xeon), summing to 2.1 min.", "r²SCAN+rVV10 single point with band energies (12 atoms, 36 k-points, bands at 2 k-points): 12 s on 4 vCPUs (Intel Xeon).", "BoltzTraP2, band interpolation and Boltzmann transport (12 atoms, 6 bands, 806 irreducible k-points): 35 s on 4 vCPUs (AMD EPYC).", "Together these used 36 vCPU-minutes."]}}